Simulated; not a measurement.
{"formula": "Sc2Co2Si", "space_group": "Immm", "property": "Bader charges", "method": {"name": "r²SCAN, with Bader's analysis of the density", "program": "our DFT code", "known_error": "In our tests on over 100 crystals, our DFT code's and VASP's mean charges of an element differed by 0.01 e in the median, and by about 0.3 e at most, in perchlorates, where our DFT code's match a calculation with all the electrons."}, "notes": ["A Bader charge is not an oxidation state: in a salt it's usually smaller, and in an alloy it also counts how the atoms share the space.", "Our own script averages the atoms' charges, and gives any maximum of the density on a bond between two like atoms of a non-metal or metalloid to those atoms.", "Electrons between the atoms, as in an electride, count as an atom's unless the density has a maximum there.", "The remaining notes are on the crystal's structure and ground state.", "r²SCAN puts the magnetic metals Cr, Fe and Co too low in energy beside many of their compounds, so one that has been made can seem unstable, most of all where that element is among its competing phases.", "r²SCAN can give a metal moments that are too large, or that the real one lacks, and can choose the wrong order."], "structure": {"cell": {"a": 3.874, "b": 4.984, "c": 7.913}, "sites": [["Sc", "4i", 0, 0, 0.2967], ["Co", "4g", 0, 0.2741, 0], ["Si", "2b", 0, 0.5, 0.5]], "relaxed_in": "r²SCAN", "starting_structure": "a calculated one from the Alexandria database"}, "values": {"mean_charges_e": {"Sc": 1.51, "Co": -1.12, "Si": -0.8}, "mean_basin_volumes_Å3": {"Sc": 11.0, "Co": 17.5, "Si": 19.3}}, "ground_state": {"method": "r²SCAN", "program": "our DFT code", "energy_above_hull_meV_per_atom": 84, "magnetic_order": "ferromagnetic"}, "run_times": {"this_property": ["Our DFT code, r²SCAN single point with Bader charges (5 atoms, 1,440 k-points, spin-polarised): 72 s on 4 vCPUs (AMD EPYC)."]}}